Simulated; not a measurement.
{"formula": "La6RhGe2S14", "space_group": "P1", "property": "electric field gradients and quadrupole couplings", "method": {"name": "r²SCAN", "program": "dft", "known_error": "In our tests on 74 crystals, none a known magnet or with a U, 83 quadrupole couplings lay typically 10% from the measured ones, but small ones can be far off, and in four salts with nearly degenerate d orbitals Fe's Mössbauer splittings were mostly 1.6 to 3 times too large."}, "notes": ["The gradients are for atoms at rest. Vzz is the tensor's principal value of largest size. A coupling is the size of eQVzz/h, for the isotope's tabulated quadrupole moment Q (Stone, IAEA, INDC(NDS)-0833, 2021). A site's number counts its element's sites in the structure's order.", "The gradients are those of the magnetic state, whose order, uneven filling of the orbitals or slight distortion can give a site a gradient or an asymmetry that the structure's symmetry forbids. Where it makes a site's atoms differ, the largest is given. An NQR line leaves out the hyperfine field of that order, which would split it.", "The remaining notes are on the crystal's structure and ground state.", "r²SCAN can choose the wrong magnetic order, or give one to a crystal that really has none."], "caution": "Some of these results are doubtful; see the notes after them.", "structure": {"cell": {"a": 5.864, "b": 10.227, "c": 10.358, "alpha": 119.18, "beta": 90.44, "gamma": 90}, "sites": [["La", "1a", 0, 0, 0], ["La", "1a", 0.0005, 0.5823, 0.4877], ["La", "1a", 0.4948, 0.4638, 0.7231], ["La", "1a", 0.4973, 0.3524, 0.1325], ["La", "1a", 0.4992, 0.8772, 0.2357], ["La", "1a", 0.9972, 0.1073, 0.5872], ["Rh", "1a", 0.2654, 0.2303, 0.361], ["Ge", "1a", 0.413, 0.8996, 0.6937], ["Ge", "1a", 0.918, 0.5608, 0.0293], ["S", "1a", 0.0169, 0.3973, 0.621], ["S", "1a", 0.0376, 0.3129, 0.213], ["S", "1a", 0.0383, 0.9987, 0.2749], ["S", "1a", 0.2651, 0.8169, 0.469], ["S", "1a", 0.2657, 0.7519, 0.7735], ["S", "1a", 0.2665, 0.126, 0.8346], ["S", "1a", 0.2896, 0.5652, 0.0322], ["S", "1a", 0.4847, 0.4632, 0.4435], ["S", "1a", 0.4872, 0.1518, 0.5143], ["S", "1a", 0.5079, 0.0624, 0.1033], ["S", "1a", 0.7688, 0.7123, 0.9543], ["S", "1a", 0.7701, 0.3339, 0.8863], ["S", "1a", 0.7725, 0.6408, 0.2538], ["S", "1a", 0.7848, 0.8958, 0.6902]], "relaxed_in": "r²SCAN", "starting_structure": "a guess, made by putting other elements into another crystal's structure, and relaxing or resizing it with learned potentials"}, "values": {"sites": {"La1": {"Vzz_1e21_V_per_m2": 8.07, "asymmetry": 0.96, "Vzz_axis": "at 51° to its shortest bond (to S)", "isotope": "139La", "quadrupole_coupling_size_MHz": 40.2, "highest_NQR_line_MHz": 7.76}, "La2": {"Vzz_1e21_V_per_m2": 9.08, "asymmetry": 0.59, "Vzz_axis": "at 80° to its shortest bond (to S)", "isotope": "139La", "quadrupole_coupling_size_MHz": 45.2, "highest_NQR_line_MHz": 9.33}, "La3": {"Vzz_1e21_V_per_m2": 9.06, "asymmetry": 0.95, "Vzz_axis": "at 78° to its shortest bond (to S)", "isotope": "139La", "quadrupole_coupling_size_MHz": 45.1, "highest_NQR_line_MHz": 8.73}, "La4": {"Vzz_1e21_V_per_m2": -10.7, "asymmetry": 0.81, "Vzz_axis": "at 47° to its shortest bond (to S)", "isotope": "139La", "quadrupole_coupling_size_MHz": 53.4, "highest_NQR_line_MHz": 10.6}, "La5": {"Vzz_1e21_V_per_m2": 11.5, "asymmetry": 0.79, "Vzz_axis": "at 86° to its shortest bond (to S)", "isotope": "139La", "quadrupole_coupling_size_MHz": 57.1, "highest_NQR_line_MHz": 11.4}, "La6": {"Vzz_1e21_V_per_m2": 8.13, "asymmetry": 0.99, "isotope": "139La", "quadrupole_coupling_size_MHz": 40.5, "highest_NQR_line_MHz": 7.77}, "Rh": {"Vzz_1e21_V_per_m2": -4.1, "asymmetry": 0.34}, "Ge1": {"Vzz_1e21_V_per_m2": -2.18, "asymmetry": 0.08, "isotope": "73Ge", "quadrupole_coupling_size_MHz": 10.4, "highest_NQR_line_MHz": 1.72}, "Ge2": {"Vzz_1e21_V_per_m2": -2.52, "asymmetry": 0.41, "isotope": "73Ge", "quadrupole_coupling_size_MHz": 11.9, "highest_NQR_line_MHz": 1.96}, "S1": {"Vzz_1e21_V_per_m2": 4.46, "asymmetry": 0.44, "isotope": "33S", "quadrupole_coupling_size_MHz": 7.49, "highest_NQR_line_MHz": 3.87}, "S2": {"Vzz_1e21_V_per_m2": 8.42, "asymmetry": 0.1, "isotope": "33S", "quadrupole_coupling_size_MHz": 14.1, "highest_NQR_line_MHz": 7.08}, "S3": {"Vzz_1e21_V_per_m2": 8.43, "asymmetry": 0.29, "isotope": "33S", "quadrupole_coupling_size_MHz": 14.2, "highest_NQR_line_MHz": 7.18}, "S4": {"Vzz_1e21_V_per_m2": 13.6, "asymmetry": 0.07, "isotope": "33S", "quadrupole_coupling_size_MHz": 22.8, "highest_NQR_line_MHz": 11.4}, "S5": {"Vzz_1e21_V_per_m2": 13.7, "asymmetry": 0.1, "isotope": "33S", "quadrupole_coupling_size_MHz": 22.9, "highest_NQR_line_MHz": 11.5}, "S6": {"Vzz_1e21_V_per_m2": 13.9, "asymmetry": 0.09, "isotope": "33S", "quadrupole_coupling_size_MHz": 23.3, "highest_NQR_line_MHz": 11.7}, "S7": {"Vzz_1e21_V_per_m2": 13.7, "asymmetry": 0.03, "isotope": "33S", "quadrupole_coupling_size_MHz": 22.9, "highest_NQR_line_MHz": 11.5}, "S8": {"Vzz_1e21_V_per_m2": 8.47, "asymmetry": 0.1, "isotope": "33S", "quadrupole_coupling_size_MHz": 14.2, "highest_NQR_line_MHz": 7.12}, "S9": {"Vzz_1e21_V_per_m2": 8.35, "asymmetry": 0.29, "isotope": "33S", "quadrupole_coupling_size_MHz": 14.0, "highest_NQR_line_MHz": 7.1}, "S10": {"Vzz_1e21_V_per_m2": 4.88, "asymmetry": 0.28, "isotope": "33S", "quadrupole_coupling_size_MHz": 8.19, "highest_NQR_line_MHz": 4.15}, "S11": {"Vzz_1e21_V_per_m2": 13.5, "asymmetry": 0.11, "isotope": "33S", "quadrupole_coupling_size_MHz": 22.7, "highest_NQR_line_MHz": 11.4}, "S12": {"Vzz_1e21_V_per_m2": 13.8, "asymmetry": 0.12, "isotope": "33S", "quadrupole_coupling_size_MHz": 23.2, "highest_NQR_line_MHz": 11.6}, "S13": {"Vzz_1e21_V_per_m2": 13.3, "asymmetry": 0.13, "isotope": "33S", "quadrupole_coupling_size_MHz": 22.3, "highest_NQR_line_MHz": 11.2}, "S14": {"Vzz_1e21_V_per_m2": 13.5, "asymmetry": 0.04, "isotope": "33S", "quadrupole_coupling_size_MHz": 22.6, "highest_NQR_line_MHz": 11.3}}}, "ground_state": {"method": "r²SCAN", "program": "dft", "energy_above_hull_meV_per_atom": 1, "magnetic_order": "ferromagnetic", "kind_of_order_is_decided_in_this_method": false}, "notes_on_the_results": {"notes": ["Where the asymmetry is near 1, Vzz's sign and axis say little.", "The remaining notes are on the crystal's structure and ground state.", "The crystal's relaxation began in space group P3 with 23 atoms in the primitive cell, and didn't keep that symmetry.", "The magnetic order is undecided, since the lowest states are too close to rank with confidence.", "Without a U, the gap in r²SCAN of a compound with moments on an open d shell can be several times too narrow.", "The ground state leaves out spin–orbit coupling, which is strong on Rh, and can change or remove the moments, and with them the order and any gap."]}, "run_times": {"this_property": ["r²SCAN single point with electric field gradients (23 atoms, 96 k-points, spin-polarised): 2.2 min on 16 vCPUs (AMD EPYC)."]}}